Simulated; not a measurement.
{"material": "amorphous Ge₂₇Te₄₀Se₃₃", "family": "infrared chalcogenide glasses", "design": {"base": "Te", "second": "Ge", "second_percent": 27, "third": "Se", "third_percent": 33, "fourth": null, "fourth_percent": 0}, "nominal_atomic_percent": {"Ge": 27.0, "Se": 33.0, "Te": 40.0}, "method": "A learned potential (a NEP) cooled 6 melts of about 100 atoms (starting temperature 1200 K) at 0.7 K/ps, under 0.3 GPa, and another, PET-MAD, annealed them. r²SCAN+rVV10 then relaxed each glass's atoms and volume at 0 K. The melts were cooled under a load, which was chosen to bring six trial glasses near their measured densities. So fast a quench leaves more disorder than a real glass has, and the composition may really crystallise or unmix. VASP then calculated the cells in r²SCAN+rVV10 at one k-point, without spin. A cell counts as relaxed if no force is over 0.15 eV/Å. A learned potential proposes how the ions follow a strain or a field, and directions in which it slides are pinned. That can leave one cell's modulus a fifth too high. The moduli are Voigt's averages, an upper bound. Neighbours are counted within 0.4 Å of the sum of their covalent radii but not across four-membered rings, and their means are over the atoms. The mean bond length averages each kind of bond's median. The formation energy is from the elements' crystals and molecules, whose runs had their own cutoff and k-meshes, with no correction. The electrons' responses are plain r²SCAN's. The spectrum is of independent electrons on a finer mesh, with the empty bands raised by HSE06's shift. Tauc's line is fitted where α is 100,000 to 400,000 per cm. The index is at 1550 nm, from that spectrum alone. The index leaves out the defects' absorption, below the Tauc gap or under 0.25 eV in r²SCAN. A nearly gapless cell's index can be a fifth from the others'.", "check_against_measurements": {"summary": "Against measurements on chalcogenide films and glasses, this method's mean error, and its root-mean-square error in a change, were: density 3% low and 4% (32 cases, and 1 with no value); Young's modulus 14% low and 20% (32 cases); index 7% high and 11% (18 cases); dielectric constant κ 4% high and 24% (8 cases, and 2 with no value); Tauc gap 22% low and 29% (27 cases). Over amorphous materials of all sorts, they were 1% high and 2% for 50 bond lengths, and 1% high and 13% for 53 coordination numbers. Between like materials the Tauc gap did no better than predicting no change. There were too few cases to judge dielectric constant κ. No formation energy or thermal conductivity was compared.", "properties": {"density": {"bar": "met", "least_change_taken_as_resolved": "10%"}, "Young's modulus": {"bar": "missed, with an error in a change of 20%, against a bar of 13% and 44% for predicting no change", "least_change_taken_as_resolved": "22%"}, "refractive index": {"bar": "missed, with an error in a change of 11%, against a bar of 3.5% and 22% for predicting no change", "least_change_taken_as_resolved": "13%"}, "mean bond length": {"bar": "missed, with an error in a change of 2.7% among films, against a bar of 2% and 22% for predicting no change", "least_change_taken_as_resolved": "4%"}, "mean coordination number": {"bar": "missed, with an error in a change of 13% (15% among films), against a bar of 10% and 69% for predicting no change", "least_change_taken_as_resolved": "17%"}}, "failed": {"Tauc gap, between like materials": "an error in a change of 29%, against a bar of 9% and 24% for predicting no change"}}, "remarks": ["Tauc's line is fitted to the cells' mean r²SCAN spectrum of independent electrons, raised by that much, where α is 100,000 to 400,000 cm⁻¹."], "density_g_per_cm3": {"mean": 4.875, "standard_error": 0.038, "cells": 6}, "youngs_modulus_gpa": {"mean": 19.121, "standard_error": 0.654, "cells": 6}, "refractive_index": {"mean": 3.417, "standard_error": 0.103, "cells": 4}, "tauc_gap_ev": {"mean": 0.91, "standard_error": 0.067, "cells": 4}, "mean_coordination": {"mean": 2.577, "standard_error": 0.017, "cells": 6}, "mean_bond_length_angstrom": {"mean": 2.537, "standard_error": 0.005, "cells": 6}, "formation_energy_ev_per_atom": {"mean": -0.058, "standard_error": 0.002, "cells": 6}, "reuss_lower_bound_on_youngs_modulus_gpa": 17.266, "neighbours": {"Ge": {"Ge": {"number": 0.173, "median_distance_angstrom": 2.51}, "Se": {"number": 2.272, "median_distance_angstrom": 2.391}, "Te": {"number": 1.389, "median_distance_angstrom": 2.621}}, "Se": {"Ge": {"number": 1.859, "median_distance_angstrom": 2.391}, "Te": {"number": 0.167, "median_distance_angstrom": 2.607}}, "Te": {"Ge": {"number": 0.938, "median_distance_angstrom": 2.621}, "Se": {"number": 0.138, "median_distance_angstrom": 2.607}, "Te": {"number": 1.1, "median_distance_angstrom": 2.79}}}, "spectrum": {"note": "Near and below the gap it includes the defect states that so fast a quench leaves.", "photon_energy_ev": [0.4, 0.9, 1.4, 1.9, 2.4, 2.9, 3.4, 3.9], "epsilon_2": [0.0, 1.119, 3.411, 6.88, 9.447, 10.317, 9.398, 8.628]}, "notes_on_the_results": {"remarks": ["Cell 1 gave no response to a field. Its ε∞ was very uneven or far too large, as a level in the gap can make it, and is left out.", "Cell 2 gave no response to a field. The electrons didn't reach self-consistency.", "Cell 3 gave no response to a field. Its Born charges missed their sum rule by over 0.1 e an atom, as a stalled run's can, and it is left out.", "HSE06's highest filled and lowest empty levels at Γ, which may be a defect's, lie 0.72, 1.04, 1.11, 0.78 eV apart in the cells. It puts the six levels on each side of the gap 0.41 eV further apart, on average, than r²SCAN does.", "The cells' own indices are 3.602, 3.329, 3.158, 3.559, and those cells' mean density is 4.905 g/cm³."]}, "run_times": ["melt and quench on a learned NEP in LAMMPS, and an anneal on PET-MAD-S 1.6, 6 runs (100 atoms): 973 to 1,367 s each on 4 vCPUs (AMD EPYC).", "r²SCAN+rVV10 relaxation in VASP, 6 runs (100 atoms): 712 to 3,127 s each on 16 vCPUs (AMD EPYC, Intel Xeon).", "r²SCAN response to a field in VASP, 3 runs (100 atoms): 3,538 to 6,524 s each on 16 vCPUs (AMD EPYC).", "r²SCAN+rVV10 force constants in VASP, 2 runs (100 atoms): 991 to 999 s each on 16 vCPUs (AMD EPYC).", "r²SCAN+rVV10 elastic constants in VASP, 6 runs (100 atoms): 867 to 2,982 s each on 16 vCPUs (AMD EPYC, Intel Xeon).", "HSE06 levels in VASP, 4 runs (100 atoms): 248 to 416 s each on 16 vCPUs (AMD EPYC).", "r²SCAN optical spectrum in VASP, 4 runs (100 atoms): 428 to 1,024 s each on 16 vCPUs (AMD EPYC, Intel Xeon).", "r²SCAN response to a field in VASP, with no result: 9,222 s on 16 vCPUs (AMD EPYC)."]}